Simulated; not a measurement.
{"formula": "Lu2NS", "space_group": "P6_3/mmc", "property": "orbital make-up of the electronic states", "method": {"name": "r²SCAN, with Löwdin's projections of the states", "program": "our DFT code", "known_error": "In our tests on 61 crystals, our DFT code and VASP agreed within 0.05 eV on a centre and 1 point on a share nine times in ten, but another choice of orbitals often changes a share by 10 to 60% of itself, and typically moves a centre by 0.1 eV, or by 0.3 for an early metal's d and 0.7 for a metal's p."}, "notes": ["Our DFT code projects the states on free atoms' orbitals, made orthogonal by Löwdin's method, and our own script averages over energy, so counts and shares are approximate.", "A shell's centre is the mean energy of the middle 80% of its filled states, over all its element's atoms, and its marks are the means around their 10% and 90% points. Its count includes its share of the bonds, so a formally empty shell has one too.", "What a shell has below the lowest energy that is counted, as in the 2s bands of N, O and F, is left out, so its count can be short.", "Energies are from the Fermi level, and states are counted down to −12 eV. A shell may have gaps between its marks, so its centre is a mean and needn't be a level. Weight in a distant band can pull a mark far out, and the centre too.", "Densities of states are of both spins, and are converged to about 5%, except beside narrow peaks and in dips. Those at the Fermi level are averaged over about 0.1 eV, so beside a steep edge they take in its tail.", "The rest of the states lies in shells that aren't named, such as most elements' outer s, or in no orbital, as between the atoms. Most metals' empty p shells aren't projected on, so their neighbours' counts and shares take in part of that weight.", "The d shell of Lu is wide enough to take in part of the neighbours' states, so its weight in the filled states and at the Fermi level can be too high.", "r²SCAN puts Lu's filled 4f levels too high, so their centre is too shallow.", "These states are calculated without spin–orbit coupling, which would split Lu 4f."], "values": {"filled_shells": {"Lu 5d": {"electrons_per_atom": 1.7, "centre_eV": -3.89, "lower_mark_eV": -6.5, "upper_mark_eV": -0.4}, "Lu 4f": {"electrons_per_atom": 14.0, "centre_eV": -5.26, "lower_mark_eV": -5.5, "upper_mark_eV": -5.1}, "N 2p": {"electrons_per_atom": 4.1, "centre_eV": -4.46, "lower_mark_eV": -6.0, "upper_mark_eV": -3.6}, "S 3p": {"electrons_per_atom": 4.6, "centre_eV": -5.11, "lower_mark_eV": -6.7, "upper_mark_eV": -3.4}}, "states_at_the_fermi_level_per_eV_per_atom": 0.33, "mean_states_per_eV_per_atom_in_ranges_from_the_fermi_level": {"−1.5 to 0 eV": 0.17, "−0.3 to 0 eV": 0.29, "0 to 0.3 eV": 0.33, "0 to 1.5 eV": 0.23}, "shares_at_the_fermi_level_percent": {"Lu 5d": 86, "S 3p": 5, "N 2p": 4, "Lu 4f": 1, "the rest": 5}, "states_at_the_fermi_level_per_eV_per_atom_of_its_element": {"Lu 5d": 0.57, "Lu 4f": 0.004, "N 2p": 0.058, "S 3p": 0.06}}, "structure": {"cell": {"a": 3.496, "c": 12.272}, "sites": [["Lu", "4f", "1/3", "2/3", 0.6024], ["N", "2a", 0, 0, 0], ["S", "2c", "1/3", "2/3", 0.25]], "relaxed_in": "r²SCAN", "starting_structure": "a calculated one from the Open Quantum Materials Database"}, "ground_state": {"method": "r²SCAN", "program": "our DFT code", "energy_above_hull_meV_per_atom": 16, "magnetic_order": "none"}, "notes_on_the_results": {"notes": ["Within 1.5 eV of the Fermi level the density of states, per eV and atom and averaged over about 0.1 eV, is highest (0.39) at the upper end of that range. Within 1.5 eV of the Fermi level it is lowest (0.009) at the lower end of that range."]}, "run_times": {"this_property": ["Our DFT code, r²SCAN single point with density of states (8 atoms, 432 k-points, 2,904-point k-mesh for the density of states): 24 s on 4 vCPUs (AMD EPYC)."]}}